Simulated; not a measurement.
{"formula": "Sr2Al6O11", "space_group": "Pnnm", "property": "band gap under pressure", "method": {"name": "r²SCAN, from cells of slightly less and more volume with the shape and atoms relaxed, at 0 K", "program": "dft", "known_error": "In our tests of r²SCAN on nine mostly stiff crystals without moments, the gap's dE/d ln V was on average 1.0 eV from the measured one and its dE/dP 7 meV per GPa, though a soft crystal's error per GPa can be many times that."}, "notes": ["The remaining notes are on the crystal's structure and ground state.", "The gap in r²SCAN is typically 20 to 30% too narrow, by our tests."], "values": {"gap_slope_with_pressure_meV_per_GPa": 54.9, "gap_slope_with_log_volume_eV": -6.63, "least_direct_gap_slope_with_log_volume_eV": -6.59, "hydrostatic_bulk_modulus_GPa": 121}, "structure": {"cell": {"a": 4.883, "b": 21.936, "c": 8.404}, "sites": [["Sr", "4g", 0.0392, 0.1545, 0], ["Sr", "4g", 0.3818, 0.6386, 0], ["Al", "2a", 0, 0, 0], ["Al", "2c", 0, 0.5, 0], ["Al", "4e", 0, 0, 0.3331], ["Al", "8h", 0.0085, 0.4256, 0.321], ["Al", "8h", 0.1191, 0.286, 0.2054], ["O", "4g", 0.062, 0.2966, 0], ["O", "4g", 0.3294, 0.4551, 0], ["O", "4g", 0.3267, 0.0558, 0], ["O", "8h", 0.0033, 0.6537, 0.3187], ["O", "8h", 0.0246, 0.7843, 0.2629], ["O", "8h", 0.1504, 0.9513, 0.163], ["O", "8h", 0.1773, 0.5482, 0.1583]], "relaxed_in": "r²SCAN", "starting_structure": "a measured one from the Crystallography Open Database"}, "ground_state": {"method": "r²SCAN", "program": "dft", "energy_above_hull_meV_per_atom": 0, "band_gap_eV": 4.93, "magnetic_order": "none"}, "notes_on_the_results": {"notes": ["With 2% less and more volume (steps of 0.02 in ln V), and the shape and atoms relaxed, the pressure changes by +2.53 and −2.29 GPa, which is a bulk modulus of 121 GPa. Each 1% of volume changes a by 0.26%, b by 0.48% and c by 0.26%.", "The r²SCAN gap changes by +134 meV when squeezed and by −132 meV when stretched, so dE/d ln V is −6.63 eV and dE/dP is 54.9 meV per GPa.", "The least direct gap changes by +133 meV when squeezed and by −131 meV when stretched, so its dE/d ln V is −6.59 eV and its dE/dP is 54.6 meV per GPa."]}, "run_times": {"this_property": ["r²SCAN relaxation in a fixed cell, 6 runs (76 atoms, 48 k-points): from 54 s (2 steps) to 1.9 min (6 steps) on 16 vCPUs (AMD EPYC), summing to 8.4 min.", "r²SCAN single point with band energies, 3 runs (76 atoms, bands at 31 k-points): from 33 s (15 k-points) to 34 s (12 k-points) on 16 vCPUs (AMD EPYC), summing to 1.7 min.", "Together these used 2.7 vCPU-hours."]}}